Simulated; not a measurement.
{"step": "CCHCHCHC(C)O* → CCHCHCC(C)O* + H*", "face": "Ir(211)", "about": "Part of a network of reactions for the thermal atomic layer deposition of Ir on itself. The slab was cut from the crystal at rev-vdW-DF2's lattice (a = 3.859 Å), and is 8.5 Å thick, with its lowest 50% of atoms held. It has (111) terraces three atoms wide, between (100) steps. In rev-vdW-DF2's tests of this slab with Cl, CO and an adatom, a finer k-mesh than the energies' moved an energy of adsorption by up to 0.008 eV (0.4%), a wider cell (where the site was the same) by 0.009 eV (0.5%), and more held layers by 0.02 eV (1.2%), where the percentages are of those energies' mean size.", "method": "Plane-wave PAW DFT in our DFT code. rev-vdW-DF2 made the structures and vibrations, from starts that learned potentials proposed, and r²SCAN+rVV10, optB88-vdW and RPBE are single points on those structures. optB88-vdW is close kin to rev-vdW-DF2, so their agreement shows little, and RPBE has no dispersion, so it binds large fragments too weakly. A star marks what is adsorbed. Each fragment is alone in its cell on a clean face, where a film that grows is crowded and rough. Energies are electronic, with no zero-point energy unless they say so. The slab is Ir72, with its lowest 36 atoms held, in a cell of 1.09 nm² by 25 Å, with a dipole correction. Its k-mesh is 2×2 shifted for structures and 3×3 shifted for energies, which are extrapolated from a Gaussian smearing of 0.2 eV. Each energy had a search for lower electronic states. rev-vdW-DF2's also tested for a magnet, and the other methods have spin only where it found one. Wavenumbers are with the slab held still, so by the reduced mass the stretch of a bond to one of its atoms is too low, by up to about half where that atom is much the lighter. Reactants and products are each at their lowest found, and apart, from runs that aren't among those timed here. Atoms count as bonded within 1.22 times the sum of their covalent radii plus 0.1 Å, and hollows of different stacking aren't told apart.", "search": "The learned potential PET-MAD began 18 scans and 40 guesses with the bonds half made, and refined the lowest, which it also tried at 24 other places. Another learned potential climbed from 32 copies of the lowest tops. DFT tried 3 of the lowest paths, and a lower one may exist. Moves between sites and conformers are taken to be faster than the step. One calculator jumped between all these structures, which is the likely cause of any warning on its trajectory's energy.", "known_errors": ["Against 15 barriers of small molecules on Ru, Rh, Ir and NiAl, derived from measurements (three are those of functionals that match molecular beams, one of them RPBE), the mean absolute error was 0.41 eV (46% of the mean size) in rev-vdW-DF2, 0.50 (55%) in r²SCAN+rVV10, 0.35 (39%) in optB88-vdW and 0.16 (18%) in RPBE. On average rev-vdW-DF2 put the 7 from the gas 0.56 eV (77%) too low, the 5 splittings on the surface 0.29 eV (31%) too low and the 3 recombinations 0.28 eV (22%) too high. In rev-vdW-DF2, 29 differences between them of over 0.2 eV (0.87 on average) were 58% off, and 86% had the right sign. So rev-vdW-DF2 missed our pass mark (0.2 eV and 25%, with differences under 50% off and 85% right in sign). RPBE met it. Trends between faces are barely tested. No measured case had a halogen, a precursor or a large ligand, or was on Mo or a silicide.", "A random 162 steps were searched again on PET-MAD alone, about three times as hard and from another seed. In rev-vdW-DF2 its top was over 0.1 eV lower (about 14% of a typical barrier) in 24, and that much higher in 11. Only 10 of the lower ones were converged saddles that lead to the products, and those were at most 0.5 eV lower.", "As a test of the program alone, VASP made r²SCAN+rVV10 single points on the same structures for 1099 steps of smaller fragments without spin. Its barriers differed from our DFT code's by a mean 0.004 eV (0.6% of their mean size), and by at most 0.03."], "outcome": "The top is a saddle that was converged on DFT's forces, with a negative curvature along its mode. DFT relaxations from its two sides gave the structures before and after it. Those could stop at 0.05 eV/Å, so either may be a shelf and no true minimum.", "top_above_the_reactants_eV": {"rev-vdW-DF2": 0.82, "r²SCAN+rVV10": 0.78, "optB88-vdW": 0.87, "RPBE": 0.69, "range": "0.18 eV, 23% of their mean size (0.09 eV without RPBE)"}, "reaction_energy_eV": {"rev-vdW-DF2": -0.13, "r²SCAN+rVV10": -0.24, "optB88-vdW": -0.07, "RPBE": -0.26, "range": "0.19 eV, 109% of their mean size (0.17 eV without RPBE)", "signs": "agree"}, "rates": {"about": "By transition-state theory, at kT/h over the highest in free energy of the top and the two sides, with no tunnelling, diffusion or count of equivalent paths. Where two fragments meet, a constant is per site, and is to be multiplied by both coverages. The adsorbate's atoms vibrate harmonically on a rigid slab, with imaginary modes and those under 50 cm⁻¹ raised to that, which understates the entropy of what is loosely bound.", "°C": [200, 300, 400], "forward": {"rev-vdW-DF2_zero_point_change_to_the_top_eV": -0.15, "rev-vdW-DF2_prefactor_over_the_top_at_300_°C_per_s": "1.0e+13", "log10_rate_constant_per_s": {"rev-vdW-DF2": [5.8, 7.1, 8.0], "r²SCAN+rVV10": [6.2, 7.4, 8.3], "optB88-vdW": [5.2, 6.6, 7.6], "RPBE": [7.1, 8.2, 9.0], "range": [1.9, 1.6, 1.4], "range_without_RPBE": [1.0, 0.8, 0.7]}}, "backward": {"rev-vdW-DF2_zero_point_change_to_the_top_eV": -0.02, "rev-vdW-DF2_prefactor_over_the_top_at_300_°C_per_s": "8.3e+12", "log10_rate_constant_per_s": {"rev-vdW-DF2": [3.0, 4.7, 6.0], "r²SCAN+rVV10": [2.2, 4.1, 5.4], "optB88-vdW": [3.0, 4.7, 6.0], "RPBE": [2.9, 4.7, 5.9], "range": [0.8, 0.6, 0.6], "range_without_RPBE": [0.8, 0.6, 0.6]}}}, "in_rev-vdW-DF2": {"apart": {"CCHCHCHC(C)O*": "C to 3 Ir (×2); C to 1 Ir (×3)", "CCHCHCC(C)O*": "C to 3 Ir (×2); C to 1 Ir (×3)", "H*": "H to 2 Ir"}, "along_the_path": {"before": {"eV_against_the_top_on_the_structures_mesh": -0.61, "parting_C6–H7_Å": 1.11, "bonded": "C to 3 Ir (×2); C to 1 Ir (×3)"}, "top": {"eV_against_the_top_on_the_structures_mesh": 0.0, "parting_C6–H7_Å": 1.43, "bonded": "C to 3 Ir (×2); C to 1 Ir (×3); H to 1 Ir"}, "after": {"eV_against_the_top_on_the_structures_mesh": -0.75, "parting_C6–H7_Å": 2.67, "bonded": "C to 3 Ir (×2); C to 1 Ir (×2); C to 2 Ir; H to 2 Ir"}}, "at_the_top": {"bonds_to_the_slab_Å": {"C1–Ir(s)": [1.97, 2.04, 2.15], "C2–Ir(s)": [2.17], "C4–Ir(s)": [2.33], "C6–Ir(s)": [2.06], "H7–Ir(s)": [1.7], "C9–Ir(s)": [2.02, 2.03, 2.03]}, "own_bonds_Å": {"C1–C2": 1.44, "C2–C4": 1.44, "C4–C6": 1.43, "C6–C8": 1.51, "C8–C9": 1.5, "C8–O10": 1.22}, "bader_charge_e": -0.83, "bader_charges_e": {"C1": -0.36, "C2": -0.07, "C4": -0.05, "C6": -0.17, "C8": 1.02, "C9": -0.39, "O10": -1.05}, "work_function_eV": {"clean": 5.53, "with_it": 5.26}, "d_band_centre_of_the_bonded_atoms_when_clean_eV": -2.14, "largest_move_of_a_slab_atom_Å": 0.24, "wavenumbers_cm-1": "785i 71 166 217 275 326 334 369 451 480 500 503 590 648 698 728 764 820 861 934 1021 1064 1117 1189 1300 1358 1614 1784 3099 3111", "structure_Å": "C1 0.00 0.00 0.95; C2 -0.34 0.90 2.02; H3 -1.25 0.85 2.62; C4 0.69 1.89 2.21; H5 0.58 2.74 2.89; C6 1.91 1.63 1.51; H7 2.41 0.32 1.77; C8 3.12 2.54 1.61; C9 3.83 2.72 0.30; O10 3.45 3.05 2.67; Ir(s) -0.75 -0.84 -0.66; Ir(s) -0.35 1.95 0.12; Ir(s) 1.89 0.06 0.18; Ir(s) 3.17 1.82 -1.39; Ir(s) 5.66 2.69 -0.58; Ir(s) 3.51 4.48 -0.65"}}, "run_times": ["a search for a fragment's poses with the learned potential PET-MAD (82 atoms): 647 s on 16 vCPUs (AMD EPYC).", "a search for a step's saddles with the learned potential PET-MAD (82 atoms): 1,212 s on 16 vCPUs (Intel Xeon).", "rev-vdW-DF2 search for a saddle and its ends in our DFT code, with the learned potential PET-MAD choosing the steps, 2 runs (82 atoms): 535 to 603 s each on 16 vCPUs (AMD EPYC).", "rev-vdW-DF2 relaxation of a slab in our DFT code (72 atoms): 37 s on 16 vCPUs (AMD EPYC).", "rev-vdW-DF2 single point on a slab in our DFT code, with a search for lower electronic states, 3 runs (72 to 82 atoms): 23 to 495 s each on 16 vCPUs (AMD EPYC).", "r²SCAN+rVV10 single point on a slab in our DFT code, with a search for lower electronic states, 2 runs (72 to 82 atoms): 120 to 536 s each on 16 vCPUs (AMD EPYC, Intel Xeon).", "optB88-vdW single point on a slab in our DFT code, with a search for lower electronic states, 2 runs (72 to 82 atoms): 48 to 93 s each on 16 vCPUs (AMD EPYC, Intel Xeon).", "RPBE single point on a slab in our DFT code, with a search for lower electronic states, 2 runs (72 to 82 atoms): 37 to 75 s each on 16 vCPUs (AMD EPYC, Intel Xeon).", "searches for saddles and their ends with a learned potential, and not DFT (82 atoms): 34 s on one shared H100.", "rev-vdW-DF2 force constants of an adsorbate by finite differences in our DFT code, 2 runs (82 atoms): 582 to 1,725 s each on 16 vCPUs (AMD EPYC, Intel Xeon)."]}